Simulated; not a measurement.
{"guest": "Sc", "face": "C54-TiSi₂(111)", "about": "Sc in place of Si, from the face inwards. That bears on whether it gathers at the face of a growing film of TiSi2, or is buried in it. The face was cut from the crystal with a = 4.81, b = 8.27, c = 8.54 Å, with Si outermost.", "method": "Plane-wave PAW DFT in VASP 6.6.1, with its usual datasets at 450 eV. rev-vdW-DF2 made the structures, from the proposals of the learned potential PET-MAD. RPBE, BEEF-vdW and r²SCAN+rVV10 are single points on those, with all lengths scaled to each one's own lattice. The face is an ideal one, in a small cell with no other defect, and energies are electronic unless they say otherwise. The slab is Ti18Si36, 10.6 Å thick with its lowest 15 atoms held, in a cell of 0.68 nm² by 24.4 Å. Its k-mesh is 3×2 shifted for structures and 5×4 shifted for energies, which are extrapolated from a Gaussian smearing of 0.2 eV, and have a dipole correction. The slab's runs have no spin, and each state was tested for a magnet from one start in rev-vdW-DF2. As the clean slab relaxed, an atom moved by 1.07 Å from the ideal cut. Against rev-vdW-DF2's, lengths are +0.7% in RPBE, -0.1% in BEEF-vdW, -0.4% in r²SCAN+rVV10. The guest is counted from solid Sc, and the atom that it replaces from solid Si, which needn't be in equilibrium with this compound.", "search": "One Si atom was replaced in each of 4 of its planes. At each site, PET-MAD relaxed 32 starts up to 1.5 Å off the site, and DFT the lowest one or two that stayed within 2.4 Å of it and left the other atoms on theirs. Any structure in which whole planes of the film had slid was set aside, even if lower, since these values are for the unfaulted film. The guest may be lower between the atoms, on top of the face, or where a neighbour has filled the site, none of which is sought here, and nor is any barrier.", "known_errors": ["Our check against measurements, mostly quoted ones, had only lone atoms in pure metals, with no halogen and only two on a lattice site. It added the interstitials' zero-point energies. For the deepest H's energy against the enthalpy of solution in the bulk, in 14 cases (H), rev-vdW-DF2 was off by a mean 0.11 eV (24% of their mean size), and by 21% in the changes between them, which met our mark. The first figure is 42% in RPBE, 52% in BEEF-vdW and 23% in r²SCAN+rVV10. For the face's state against the deepest, beside the enthalpy of segregation, in 15 cases (C, S, Si and H), rev-vdW-DF2 was off by a mean 0.29 eV (23% of their mean size), and by 56% in the changes between them, which missed our mark. The first figure is 25% in RPBE, 25% in BEEF-vdW and 30% in r²SCAN+rVV10. Those on a lattice site were off by 0.70 eV (50%) and 0.75 eV (79%), against measurements that we had marked beforehand as weak.", "In random samples, the differences between a case's states and tops moved by a mean 0.01 eV (1% of their mean size) and at most 0.10 eV, in 174 cases, with two more k-points each way in rev-vdW-DF2. Lone atoms' formation energies then moved by a mean 0.01 eV (1% of their mean size) and at most 0.14 eV, in 171 cases. The Bader charges' grid wasn't tested.", "Our DFT code, a second code with its own datasets, differed on the energies between states and tops by a mean 0.02 eV (1% of their mean size) and at most 0.14 eV, in 122 cases, and in r²SCAN+rVV10 by a mean 0.02 eV (1% of their mean size) and at most 0.15 eV, in 122 cases. It didn't repeat the formation energies.", "On lattice sites, a larger slab moved those differences in rev-vdW-DF2 by a mean 0.11 eV (13% of their mean size) and at most 0.53 eV, in 18 cases, and the formation energies by a mean 0.09 eV (5% of their mean size) and at most 0.59 eV, in 20 cases.", "Between the atoms, a larger slab moved those differences in rev-vdW-DF2 by a mean 0.08 eV (4% of their mean size) and at most 0.37 eV, in 9 cases, and the formation energies by a mean 0.05 eV (4% of their mean size) and at most 0.20 eV, in 9 cases.", "With three times the starts, on the same potential, 1 of 119 states and 1 of 15 tops were new or over 0.05 eV lower."], "sites": [{"site_under_the_outermost_atoms_Å": 0.0, "the_guest_lies": "in the site", "formation_energy_eV": {"rev-vdW-DF2": 0.07, "RPBE": 0.19, "BEEF-vdW": 0.1, "r²SCAN+rVV10": 0.13, "range": "0.12 eV, 98% of their mean size", "signs": "agree"}, "energy_over_that_at_4.4_Å_eV": {"rev-vdW-DF2": -0.85, "RPBE": -0.83, "BEEF-vdW": -0.9, "r²SCAN+rVV10": -0.83, "range": "0.07 eV, 8% of their mean size", "signs": "agree"}, "in_rev-vdW-DF2": {"move_off_the_site_Å": 0.59, "height_over_the_clean_face's_outermost_atoms_Å": 0.42, "nearest_neighbours_Å": {"Si": [2.66, 2.75], "Ti": [2.85, 2.85, 2.99]}, "bader_charge_e": 1.03, "largest_move_of_a_film_atom_Å": 0.21, "it_and_its_neighbours_Å": "Sc 0.00 0.00 0.42; Si 0.37 0.50 -2.16; Si 0.47 2.53 -0.55; Ti 1.99 -1.43 -1.03; Ti -1.86 1.62 -1.00; Ti -1.23 -1.50 -1.86"}}, {"site_under_the_outermost_atoms_Å": 0.6, "the_guest_lies": "in the site", "formation_energy_eV": {"rev-vdW-DF2": 0.57, "RPBE": 0.66, "BEEF-vdW": 0.62, "r²SCAN+rVV10": 0.63, "range": "0.09 eV, 15% of their mean size", "signs": "agree"}, "energy_over_that_at_4.4_Å_eV": {"rev-vdW-DF2": -0.34, "RPBE": -0.35, "BEEF-vdW": -0.38, "r²SCAN+rVV10": -0.34, "range": "0.04 eV, 11% of their mean size", "signs": "agree"}, "in_rev-vdW-DF2": {"move_off_the_site_Å": 0.63, "height_over_the_clean_face's_outermost_atoms_Å": 0.01, "nearest_neighbours_Å": {"Ti": [2.66, 2.91, 3.05, 3.15], "Si": [2.69, 3.12, 3.13, 3.23]}, "bader_charge_e": 1.07, "largest_move_of_a_film_atom_Å": 0.38, "it_and_its_neighbours_Å": "Sc 0.00 0.00 0.01; Ti 1.60 1.87 -1.00; Si -0.44 -2.65 0.02; Ti -2.45 -1.25 -0.95; Ti -1.57 1.79 -1.90; Si -0.13 -2.13 -2.26; Si 0.66 0.65 -2.99; Ti 2.27 -1.29 -1.77; Si -0.29 3.21 0.02"}}, {"site_under_the_outermost_atoms_Å": 3.1, "the_guest_lies": "in the site", "formation_energy_eV": {"rev-vdW-DF2": 0.54, "RPBE": 0.65, "BEEF-vdW": 0.64, "r²SCAN+rVV10": 0.56, "range": "0.11 eV, 18% of their mean size", "signs": "agree"}, "energy_over_that_at_4.4_Å_eV": {"rev-vdW-DF2": -0.38, "RPBE": -0.36, "BEEF-vdW": -0.36, "r²SCAN+rVV10": -0.41, "range": "0.05 eV, 13% of their mean size", "signs": "agree"}, "in_rev-vdW-DF2": {"move_off_the_site_Å": 0.06, "height_over_the_clean_face's_outermost_atoms_Å": -3.07, "nearest_neighbours_Å": {"Si": [2.68, 2.68, 2.77, 2.78, 2.79, 2.97, 2.99, 3.01, 3.21], "Ti": [2.73, 2.77, 2.84, 2.93, 2.94]}, "bader_charge_e": 1.19, "largest_move_of_a_film_atom_Å": 0.29, "it_and_its_neighbours_Å": "Sc 0.00 0.00 -3.07; Si 1.68 2.07 -3.35; Si -2.44 -1.05 -3.43; Ti -0.13 -2.14 -4.77; Si -0.67 -0.74 -0.49; Ti 0.93 1.16 -0.74; Si -1.55 1.89 -4.40; Si 2.18 -1.13 -4.40; Ti 0.77 0.92 -5.65; Ti -2.36 0.99 -1.65; Ti 1.52 -2.04 -1.60; Si -0.59 2.81 -2.30; Si 2.89 0.02 -2.32; Si -0.81 -2.82 -2.39; Si -1.56 -0.14 -5.87"}}, {"site_under_the_outermost_atoms_Å": 4.4, "the_guest_lies": "in the site", "formation_energy_eV": {"rev-vdW-DF2": 0.92, "RPBE": 1.01, "BEEF-vdW": 1.0, "r²SCAN+rVV10": 0.96, "range": "0.09 eV, 9% of their mean size", "signs": "agree"}, "in_rev-vdW-DF2": {"move_off_the_site_Å": 0.12, "height_over_the_clean_face's_outermost_atoms_Å": -4.28, "nearest_neighbours_Å": {"Si": [2.61, 2.64, 2.76, 2.81, 2.86, 2.98, 3.11], "Ti": [2.71, 2.75, 2.83, 2.95, 2.97]}, "bader_charge_e": 1.17, "largest_move_of_a_film_atom_Å": 0.23, "it_and_its_neighbours_Å": "Sc 0.00 0.00 -4.28; Si 0.86 1.27 -2.18; Si -0.11 -1.97 -6.03; Ti -2.52 -0.90 -4.69; Ti 1.59 2.21 -4.67; Si 1.53 -1.90 -2.99; Si -2.29 1.12 -3.10; Ti 2.30 -0.97 -5.61; Si 0.76 1.06 -6.82; Ti -1.56 2.11 -5.63; Ti -0.79 -0.81 -1.54; Si -0.85 -2.72 -3.39; Si 2.98 0.20 -3.39"}}], "doubts": ["Some of these results are doubtful; see the notes after them."], "notes_on_the_results": {"doubts": ["The state at 0.6 Å isn't the lowest that was found. A structure with one of the film's atoms moved by over 1.5 Å lies 1.07 eV lower, in rev-vdW-DF2 on the structures' mesh, and such structures weren't sought for themselves."]}, "run_times": ["rev-vdW-DF2 single points on a crystal at several volumes in VASP, 3 runs (2 to 6 atoms): 395 to 784 s each on 16 vCPUs (AMD EPYC).", "RPBE single points on a crystal at several volumes in VASP, 3 runs (2 to 6 atoms): 23 to 281 s each on 16 vCPUs (AMD EPYC).", "BEEF-vdW single points on a crystal at several volumes in VASP, 3 runs (2 to 6 atoms): 395 to 917 s each on 16 vCPUs (AMD EPYC).", "r²SCAN+rVV10 single points on a crystal at several volumes in VASP, 3 runs (2 to 6 atoms): 231 to 1,004 s each on 16 vCPUs (AMD EPYC).", "a search with the learned potential PET-MAD, 5 runs (54 atoms): 43 to 60 s each on 16 vCPUs (AMD EPYC, Intel Xeon).", "rev-vdW-DF2 relaxation of a slab in VASP, with the learned potential PET-MAD choosing the steps, 8 runs (54 atoms): 440 to 1,412 s each on 16 vCPUs (AMD EPYC, Intel Xeon).", "rev-vdW-DF2 single point on a slab in VASP, with Bader's charges by critic2, 5 runs (54 atoms): 620 to 1,050 s each on 16 vCPUs (AMD EPYC, Intel Xeon).", "RPBE, BEEF-vdW and r²SCAN+rVV10 single points on a slab in VASP, 5 runs (54 atoms): 1,650 to 4,886 s each on 16 vCPUs (AMD EPYC, Intel Xeon).", "rev-vdW-DF2 test for spin in VASP, 5 runs (54 atoms): 1,102 to 5,098 s each on 16 vCPUs (AMD EPYC, Intel Xeon)."]}